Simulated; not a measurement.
{"formula": "C14H18Fe", "space_group": "P-1", "property": "magnetic ground state among collinear orders", "method": {"name": "r²SCAN+rVV10", "program": "dft", "known_error": "On insulators without a U in our tests, it told rightly whether a magnet has a net moment or is an antiferromagnet in 124 of 135, missed measured ordered moments by 0.4 μB on average, and gave an order to 9 of 22 that really have none. Its competing phases and elements may have used any of our builds. Put on one zero, their energies agreed within 0.13 meV per atom in nine of ten, but about one magnetic run in fifty ended in another state."}, "notes": ["The moments are spins alone, and a site's is that within a sphere whose radius is about 0.4 of its atom's shortest bond.", "Without a U, the gap in r²SCAN+rVV10 of a compound with moments on an open d shell can be several times too narrow."], "caution": "Some of these results are doubtful; see the notes after them.", "structure": {"cell": {"a": 7.322, "b": 8.674, "c": 9.711, "alpha": 64.98, "beta": 76.72, "gamma": 75.72}, "sites": [["Fe", "2i", 0.0271, 0.0765, 0.369], ["C", "2i", 0.1804, 0.6882, 0.9218], ["C", "2i", 0.193, 0.5441, 0.6645], ["C", "2i", 0.1914, 0.792, 0.7533], ["C", "2i", 0.1962, 0.7258, 0.6382], ["C", "2i", 0.2068, 0.9729, 0.6784], ["C", "2i", 0.2109, 0.0898, 0.754], ["C", "2i", 0.2405, 0.8619, 0.49], ["C", "2i", 0.2473, 0.0132, 0.5147], ["C", "2i", 0.2605, 0.9075, 0.3261], ["C", "2i", 0.2719, 0.1541, 0.3664], ["C", "2i", 0.2747, 0.7872, 0.2494], ["C", "2i", 0.2941, 0.0838, 0.2516], ["C", "2i", 0.3, 0.33, 0.3387], ["C", "2i", 0.3526, 0.1749, 0.0838], ["H", "2i", 0.1061, 0.5801, 0.9561], ["H", "2i", 0.1037, 0.7656, 0.9881], ["H", "2i", 0.1362, 0.4708, 0.7829], ["H", "2i", 0.1044, 0.539, 0.5904], ["H", "2i", 0.147, 0.0403, 0.8744], ["H", "2i", 0.1315, 0.2187, 0.6985], ["H", "2i", 0.1843, 0.6894, 0.3159], ["H", "2i", 0.2203, 0.3699, 0.4313], ["H", "2i", 0.2303, 0.8565, 0.1358], ["H", "2i", 0.2518, 0.4265, 0.2315], ["H", "2i", 0.2878, 0.1357, 0.0156], ["H", "2i", 0.312, 0.3147, 0.0478], ["H", "2i", 0.3226, 0.6349, 0.9567], ["H", "2i", 0.336, 0.4756, 0.6399], ["H", "2i", 0.357, 0.1043, 0.7494], ["H", "2i", 0.4205, 0.7187, 0.2342], ["H", "2i", 0.4502, 0.3337, 0.3327], ["H", "2i", 0.5071, 0.147, 0.0532]], "relaxed_in": "r²SCAN+rVV10", "starting_structure": "a measured one from the Crystallography Open Database"}, "values": {"magnetic_order": "ferromagnetic", "kind_of_order_is_decided_in_this_method": false, "net_moment_μB_per_formula_unit": 1.0, "magnetisation_T": 0.043, "site_moments_μB": {"Fe": 1.09}, "list_of_orders": [{"order": "spins opposed in none of the Fe–Fe pairs at 2.31 Å, all at 7.32 Å, none at 7.80 Å and none at 7.93 Å", "energy_meV_per_magnetic_atom": -0.2}, {"order": "spins opposed in none of the Fe–Fe pairs at 2.31 Å, all at 7.32 Å, none at 7.80 Å and all at 7.93 Å", "energy_meV_per_magnetic_atom": -0.2}, {"order": "spins opposed in none of the Fe–Fe pairs at 2.31 Å, all at 7.32 Å, all at 7.80 Å and none at 7.93 Å", "energy_meV_per_magnetic_atom": -0.1}, {"order": "spins opposed in none of the Fe–Fe pairs at 2.31 Å, all at 7.32 Å, all at 7.80 Å and all at 7.93 Å", "energy_meV_per_magnetic_atom": -0.1}, {"order": "parallel spins", "energy_meV_per_magnetic_atom": 0}, {"order": "spins opposed in all of the Fe–Fe pairs at 2.31 Å, all at 7.32 Å, none at 7.80 Å and all at 7.93 Å", "energy_meV_per_magnetic_atom": 295}]}, "ground_state": {"method": "r²SCAN+rVV10", "program": "dft", "energy_above_hull_meV_per_atom": 126}, "notes_on_the_results": {"notes": ["By their coarse meshes of k-points, the list's energies can be several meV off.", "Its volume ends 5% smaller than in the measured structure from which it began. The calculation leaves out thermal and zero-point expansion.", "The magnetic order is undecided, since the lowest states are too close to rank with confidence. The values are for one of them.", "This is the lowest state found from 17 collinear starts. The list's distances and energies, per Fe, are from rougher runs with fewer k-points, on the structure relaxed from parallel spins. The differences below zero are too small for those runs to tell, and the lowest had no final run. The list leaves out further states, from 0.0 up."]}}